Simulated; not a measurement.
{"formula": "Rb3KTl2Br6", "space_group": "C2/m", "property": "band gap", "method": {"name": "HSE06, without phonons or spin–orbit coupling, but for the values that name the coupling", "program": "dft", "known_error": "In our tests on ten halides of Tl or Pb, HSE06 without spin–orbit coupling missed the measured gap by 0.3 eV on average, either way."}, "notes": ["The change that spin–orbit coupling makes to the gap is from HSE06 made self-consistent with it.", "In our tests on five halides of Tl or Pb, HSE06's gap with the coupling was 0.4 to 1.0 eV narrower than the measured one.", "Coordinates of k are in the reciprocal axes of the conventional cell."], "values": {"band_gap_eV": 4.52, "gap_type": "direct", "valence_top_at": "zone-boundary point k = (0, 0, 0.5)", "conduction_bottom_at": "zone-boundary point k = (0, 0, 0.5)", "least_direct_gap_eV": 4.52, "band_gap_with_spin_orbit_eV": 4.3, "least_direct_gap_with_spin_orbit_eV": 4.3}, "structure": {"cell": {"a": 8.237, "b": 14.258, "c": 8.203, "beta": 109.54}, "sites": [["Rb", "2a", 0, 0, 0], ["Rb", "4g", 0, 0.3311, 0], ["K", "2d", 0, 0.5, 0.5], ["Tl", "4h", 0, 0.1659, 0.5], ["Br", "4i", 0.2514, 0, 0.7424], ["Br", "8j", 0.2446, 0.3352, 0.7399]], "relaxed_in": "r²SCAN+rVV10", "starting_structure": "a calculated one from the Alexandria database"}, "ground_state": {"method": "r²SCAN+rVV10", "program": "dft", "energy_above_hull_meV_per_atom": 16, "band_gap_eV": 3.99, "band_gap_with_spin_orbit_eV": 3.76, "magnetic_order": "none"}, "run_times": {"this_property": ["HSE06 single point with band energies, 2 runs (12 atoms): 17 s (8 k-points, bands at 2 k-points) and 24 s (18 k-points, bands at 5 k-points) on 16 vCPUs (Intel Xeon).", "HSE06+SOC single point with band energies (12 atoms, 8 k-points, bands at 2 k-points): 98 s on 16 vCPUs (Intel Xeon).", "Together these used 37 vCPU-minutes."]}}